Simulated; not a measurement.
{"material": "Si₀.₇₅Ge₀.₂₅/Si₀.₆₂₅Ge₀.₃₇₅ on Si₀.₁₂₅Ge₀.₈₇₅(001)", "family": "junctions of silicon, germanium and tin", "design": {"substrate": "Si0.125Ge0.875", "face": "001", "first": "Si0.75Ge0.25", "second": "Si0.625Ge0.375"}, "junction": "Si₀.₇₅Ge₀.₂₅/Si₀.₆₂₅Ge₀.₃₇₅ on Si₀.₁₂₅Ge₀.₈₇₅(001)", "substrate": "Si0.125Ge0.875", "face": "001", "method": "VASP. Each layer is strained to the substrate's lattice and relaxed in r²SCAN+rVV10. Its band edges are HSE06's, plus the shift that spin–orbit coupling gives the valence edge in r²SCAN. A superlattice of the two, relaxed in r²SCAN, lines them up. An alloy's conduction edge is the centre of its lowest unfolded valley. Its valence edge comes from the centre of its cell's three top levels, split again by the standard three-band formula, with its parents' calculated splitting under this strain and the cell's own strength of spin–orbit coupling.", "check_against_measurements": {"summary": "Against 19 measured junctions on (001), the barrier for holes missed by 0.10 eV on average, which passed narrowly. Most were measured by only one laboratory each, 17 have pure silicon as one side, and only three differ in tin, by up to 10%. The four barriers for electrons all join silicon to alloys with at most 35% germanium, so those in germanium-rich or tin alloys are unchecked, as are junctions of germanium with its tin alloys, the (110) face and the gaps.", "properties": {"barrier for holes": {"bar": "met", "least_change_taken_as_resolved": "0.2 eV"}, "barrier for electrons": {"bar": "missed, with only four measured junctions against the six needed, though those were 0.05 eV off on average", "least_change_taken_as_resolved": "0.2 eV"}}}, "limits": "The atoms are at rest and the interfaces abrupt. Each layer is taken as coherent and uniform, whether or not it could be grown so. This method's gaps are mostly too small, by up to about 0.3 eV in cubic III–V compounds, 0.5 in cubic II–VI ones and 0.9 in ZnO, so it can close a narrow gap that is really open. Against the centre of the top levels in cells of 256 atoms, in r²SCAN without spin–orbit coupling, an alloy's valence edge was mostly within 0.04 eV, but up to 0.12 too low in alloys of very unlike anions, whose highest, partly localised level lay up to 0.18 above it. The small cell also mixes the valleys, so the conduction edge can lie 0.3 eV above the cell's lowest level, and is then uncertain by about 0.1.", "definition": "A barrier is the step in energy that a carrier meets in passing from the first layer into the second, as the mean of the superlattice's two interfaces. For electrons it is the second layer's conduction edge less the first's, and for holes the first layer's valence edge less the second's.", "barriers_eV": {"HSE06": {"electrons": 0.114, "holes": -0.046}, "HSE06 with spin–orbit coupling": {"electrons": 0.114, "holes": -0.053}}, "alignment_as_calculated": "of type II, with electrons in the first layer and holes in the second, whose edges lie 0.57 eV apart, though its smaller barrier is near enough to zero for the method's error to change the type", "first_layer": {"material": "Si0.75Ge0.25", "cell": "one special quasirandom structure of 32 atoms", "unstrained_a_by_Vegards_law_A": 5.486, "mean_strain_in_plane_percent": 2.5, "strain_along_growth_axis_percent": -2.05, "mean_tensile_stress_in_plane_GPa": 4.2, "mean_bond_lengths_A": {"Ge–Ge": 2.457, "Si–Ge": 2.416, "Si–Si": 2.383}, "band_gap_eV": {"HSE06": 0.631, "HSE06 with spin–orbit coupling": 0.624}, "HSE06_valleys_above_conduction_edge_eV": {"Δ": [0.42, 0.43, 0.0], "X": [0.5, 0.52, 0.17], "L": [0.81, 0.83, 0.82, 0.83], "Γ": [2.12]}, "splitting_of_top_two_valence_bands_from_its_parents_under_this_strain_eV": 0.288, "small_cells_own_highest_level_above_the_valence_edge_eV": -0.002, "structure_before_relaxing": {"cell_A": [[7.952, 0.0, 0.0], [0.0, 7.952, 0.0], [0.0, 0.0, 10.721]], "symbols": ["Si", "Si", "Si", "Ge", "Ge", "Si", "Si", "Si", "Si", "Si", "Si", "Si", "Ge", "Si", "Ge", "Si", "Si", "Si", "Si", "Si", "Ge", "Si", "Si", "Si", "Si", "Ge", "Ge", "Si", "Si", "Ge", "Si", "Si"], "positions_A": [[0.0, 0.0, 0.67], [1.988, 0.0, 2.01], [1.988, 1.988, 3.35], [0.0, 1.988, 4.69], [0.0, 0.0, 6.03], [1.988, 0.0, 7.37], [1.988, 1.988, 8.71], [0.0, 1.988, 10.05], [0.0, 3.976, 0.67], [1.988, 3.976, 2.01], [1.988, 5.964, 3.35], [0.0, 5.964, 4.69], [0.0, 3.976, 6.03], [1.988, 3.976, 7.37], [1.988, 5.964, 8.71], [0.0, 5.964, 10.05], [3.976, 0.0, 0.67], [5.964, 0.0, 2.01], [5.964, 1.988, 3.35], [3.976, 1.988, 4.69], [3.976, 0.0, 6.03], [5.964, 0.0, 7.37], [5.964, 1.988, 8.71], [3.976, 1.988, 10.05], [3.976, 3.976, 0.67], [5.964, 3.976, 2.01], [5.964, 5.964, 3.35], [3.976, 5.964, 4.69], [3.976, 3.976, 6.03], [5.964, 3.976, 7.37], [5.964, 5.964, 8.71], [3.976, 5.964, 10.05]]}, "structure_after_relaxing": {"cell_A": [[7.952, 0.0, 0.0], [0.0, 7.952, 0.0], [0.0, 0.0, 10.747]], "symbols": ["Si", "Si", "Si", "Ge", "Ge", "Si", "Si", "Si", "Si", "Si", "Si", "Si", "Ge", "Si", "Ge", "Si", "Si", "Si", "Si", "Si", "Ge", "Si", "Si", "Si", "Si", "Ge", "Ge", "Si", "Si", "Ge", "Si", "Si"], "positions_A": [[0.003, 0.008, 0.678], [1.996, -0.003, 2.005], [2.017, 1.988, 3.315], [0.005, 1.979, 4.653], [0.004, -0.02, 6.074], [1.993, 0.024, 7.419], [1.993, 1.987, 8.74], [0.011, 1.985, 10.074], [0.025, 3.969, 0.65], [1.992, 3.979, 1.997], [1.992, 5.965, 3.338], [0.032, 5.971, 4.683], [0.027, 3.994, 6.044], [2.017, 3.951, 7.397], [1.996, 5.964, 8.748], [-0.017, 5.968, 10.102], [3.973, 0.004, 0.673], [5.956, 0.025, 1.992], [5.935, 1.967, 3.342], [3.971, 2.005, 4.675], [3.971, 0.007, 6.052], [5.959, -0.004, 7.436], [5.961, 1.967, 8.768], [3.966, 1.981, 10.079], [3.952, 3.973, 0.645], [5.96, 3.95, 1.983], [5.959, 5.986, 3.366], [3.942, 5.947, 4.704], [3.95, 3.969, 6.024], [5.933, 3.98, 7.415], [5.957, 5.986, 8.776], [3.994, 5.972, 10.107]]}}, "second_layer": {"material": "Si0.625Ge0.375", "cell": "one special quasirandom structure of 32 atoms", "unstrained_a_by_Vegards_law_A": 5.514, "mean_strain_in_plane_percent": 1.98, "strain_along_growth_axis_percent": -1.72, "mean_tensile_stress_in_plane_GPa": 3.4, "mean_bond_lengths_A": {"Ge–Ge": 2.456, "Si–Ge": 2.414, "Si–Si": 2.379}, "band_gap_eV": {"HSE06": 0.699, "HSE06 with spin–orbit coupling": 0.685}, "HSE06_valleys_above_conduction_edge_eV": {"Δ": [0.36, 0.36, 0.0], "X": [0.46, 0.43, 0.17], "L": [0.66, 0.67, 0.65, 0.65], "Γ": [1.76]}, "splitting_of_top_two_valence_bands_from_its_parents_under_this_strain_eV": 0.221, "small_cells_own_highest_level_above_the_valence_edge_eV": 0.001, "structure_before_relaxing": {"cell_A": [[7.952, 0.0, 0.0], [0.0, 7.952, 0.0], [0.0, 0.0, 10.827]], "symbols": ["Si", "Si", "Si", "Si", "Si", "Si", "Si", "Ge", "Si", "Si", "Si", "Si", "Si", "Si", "Ge", "Ge", "Ge", "Si", "Si", "Si", "Ge", "Si", "Ge", "Ge", "Ge", "Ge", "Ge", "Si", "Ge", "Ge", "Si", "Si"], "positions_A": [[0.0, 0.0, 0.677], [1.988, 0.0, 2.03], [1.988, 1.988, 3.383], [0.0, 1.988, 4.737], [0.0, 0.0, 6.09], [1.988, 0.0, 7.444], [1.988, 1.988, 8.797], [0.0, 1.988, 10.15], [0.0, 3.976, 0.677], [1.988, 3.976, 2.03], [1.988, 5.964, 3.383], [0.0, 5.964, 4.737], [0.0, 3.976, 6.09], [1.988, 3.976, 7.444], [1.988, 5.964, 8.797], [0.0, 5.964, 10.15], [3.976, 0.0, 0.677], [5.964, 0.0, 2.03], [5.964, 1.988, 3.383], [3.976, 1.988, 4.737], [3.976, 0.0, 6.09], [5.964, 0.0, 7.444], [5.964, 1.988, 8.797], [3.976, 1.988, 10.15], [3.976, 3.976, 0.677], [5.964, 3.976, 2.03], [5.964, 5.964, 3.383], [3.976, 5.964, 4.737], [3.976, 3.976, 6.09], [5.964, 3.976, 7.444], [5.964, 5.964, 8.797], [3.976, 5.964, 10.15]]}, "structure_after_relaxing": {"cell_A": [[7.952, 0.0, 0.0], [0.0, 7.952, 0.0], [0.0, 0.0, 10.838]], "symbols": ["Si", "Si", "Si", "Si", "Si", "Si", "Si", "Ge", "Si", "Si", "Si", "Si", "Si", "Si", "Ge", "Ge", "Ge", "Si", "Si", "Si", "Ge", "Si", "Ge", "Ge", "Ge", "Ge", "Ge", "Si", "Ge", "Ge", "Si", "Si"], "positions_A": [[0.008, 0.004, 0.732], [1.963, -0.007, 2.069], [1.977, 1.984, 3.387], [0.004, 1.98, 4.748], [0.008, -0.002, 6.093], [1.962, 0.024, 7.434], [1.972, 1.983, 8.759], [0.038, 1.981, 10.19], [0.029, 3.974, 0.704], [1.963, 3.984, 2.067], [1.974, 5.969, 3.393], [0.038, 5.97, 4.769], [0.028, 3.976, 6.067], [1.962, 3.952, 7.433], [1.999, 5.969, 8.78], [-0.019, 5.973, 10.196], [3.969, -0.022, 0.709], [5.99, 0.025, 2.051], [5.974, 1.963, 3.413], [3.972, 1.979, 4.694], [3.967, 0.003, 6.084], [5.988, -0.029, 7.43], [5.98, 1.962, 8.785], [3.94, 1.98, 10.132], [3.947, 4.0, 0.679], [5.991, 3.949, 2.048], [5.979, 5.99, 3.421], [3.94, 5.971, 4.716], [3.945, 3.971, 6.056], [5.99, 4.007, 7.429], [5.954, 5.99, 8.807], [3.993, 5.973, 10.14]]}}, "superlattice_before_relaxing": {"cell_A": [[7.952, 0.0, 0.0], [0.0, 7.952, 0.0], [0.0, 0.0, 32.378]], "symbols": ["Si", "Si", "Si", "Ge", "Ge", "Si", "Si", "Si", "Si", "Si", "Si", "Si", "Ge", "Si", "Ge", "Si", "Si", "Si", "Si", "Si", "Ge", "Si", "Si", "Si", "Si", "Ge", "Ge", "Si", "Si", "Ge", "Si", "Si", "Si", "Si", "Si", "Ge", "Si", "Si", "Si", "Si", "Si", "Si", "Si", "Si", "Si", "Ge", "Ge", "Si", "Si", "Si", "Si", "Si", "Si", "Si", "Si", "Ge", "Si", "Si", "Si", "Si", "Si", "Si", "Ge", "Ge", "Ge", "Si", "Si", "Si", "Ge", "Si", "Ge", "Ge", "Ge", "Ge", "Ge", "Si", "Ge", "Ge", "Si", "Si", "Si", "Si", "Si", "Si", "Si", "Si", "Si", "Si", "Ge", "Si", "Si", "Si", "Ge", "Ge", "Ge", "Si"], "positions_A": [[0.003, 0.008, 0.678], [1.996, 7.95, 2.005], [2.017, 1.988, 3.315], [0.005, 1.979, 4.653], [0.004, 7.932, 6.074], [1.993, 0.024, 7.419], [1.993, 1.987, 8.74], [0.011, 1.985, 10.074], [0.025, 3.969, 0.65], [1.992, 3.979, 1.997], [1.992, 5.965, 3.338], [0.032, 5.971, 4.683], [0.027, 3.994, 6.044], [2.017, 3.951, 7.397], [1.996, 5.964, 8.748], [7.935, 5.968, 10.102], [3.973, 0.004, 0.673], [5.956, 0.025, 1.992], [5.935, 1.967, 3.342], [3.971, 2.005, 4.675], [3.971, 0.007, 6.052], [5.959, 7.949, 7.436], [5.961, 1.967, 8.768], [3.966, 1.981, 10.079], [3.952, 3.973, 0.645], [5.96, 3.95, 1.983], [5.959, 5.986, 3.366], [3.942, 5.947, 4.704], [3.95, 3.969, 6.024], [5.933, 3.98, 7.415], [5.957, 5.986, 8.776], [3.994, 5.972, 10.107], [0.003, 0.008, 11.425], [1.996, 7.95, 12.752], [2.017, 1.988, 14.062], [0.005, 1.979, 15.4], [0.025, 3.969, 11.397], [1.992, 3.979, 12.744], [1.992, 5.965, 14.085], [0.032, 5.971, 15.43], [3.973, 0.004, 11.42], [5.956, 0.025, 12.739], [5.935, 1.967, 14.089], [3.971, 2.005, 15.422], [3.952, 3.973, 11.392], [5.96, 3.95, 12.73], [5.959, 5.986, 14.113], [3.942, 5.947, 15.451], [0.008, 0.004, 16.852], [1.963, 7.945, 18.19], [1.977, 1.984, 19.507], [0.004, 1.98, 20.868], [0.008, 7.95, 22.213], [1.962, 0.024, 23.555], [1.972, 1.983, 24.879], [0.038, 1.981, 26.311], [0.029, 3.974, 16.825], [1.963, 3.984, 18.188], [1.974, 5.969, 19.514], [0.038, 5.97, 20.89], [0.028, 3.976, 22.187], [1.962, 3.952, 23.554], [1.999, 5.969, 24.901], [7.933, 5.973, 26.316], [3.969, 7.93, 16.83], [5.99, 0.025, 18.172], [5.974, 1.963, 19.533], [3.972, 1.979, 20.815], [3.967, 0.003, 22.205], [5.988, 7.923, 23.551], [5.98, 1.962, 24.905], [3.94, 1.98, 26.252], [3.947, 4.0, 16.8], [5.991, 3.949, 18.169], [5.979, 5.99, 19.541], [3.94, 5.971, 20.837], [3.945, 3.971, 22.177], [5.99, 4.007, 23.55], [5.954, 5.99, 24.927], [3.993, 5.973, 26.26], [0.008, 0.004, 27.691], [1.963, 7.945, 29.028], [1.977, 1.984, 30.346], [0.004, 1.98, 31.707], [0.029, 3.974, 27.663], [1.963, 3.984, 29.026], [1.974, 5.969, 30.352], [0.038, 5.97, 31.728], [3.969, 7.93, 27.668], [5.99, 0.025, 29.01], [5.974, 1.963, 30.372], [3.972, 1.979, 31.653], [3.947, 4.0, 27.639], [5.991, 3.949, 29.007], [5.979, 5.99, 30.38], [3.94, 5.971, 31.675]]}, "superlattice_after_relaxing": {"cell_A": [[7.952, 0.0, 0.0], [0.0, 7.952, 0.0], [0.0, 0.0, 32.378]], "symbols": ["Si", "Si", "Si", "Ge", "Ge", "Si", "Si", "Si", "Si", "Si", "Si", "Si", "Ge", "Si", "Ge", "Si", "Si", "Si", "Si", "Si", "Ge", "Si", "Si", "Si", "Si", "Ge", "Ge", "Si", "Si", "Ge", "Si", "Si", "Si", "Si", "Si", "Ge", "Si", "Si", "Si", "Si", "Si", "Si", "Si", "Si", "Si", "Ge", "Ge", "Si", "Si", "Si", "Si", "Si", "Si", "Si", "Si", "Ge", "Si", "Si", "Si", "Si", "Si", "Si", "Ge", "Ge", "Ge", "Si", "Si", "Si", "Ge", "Si", "Ge", "Ge", "Ge", "Ge", "Ge", "Si", "Ge", "Ge", "Si", "Si", "Si", "Si", "Si", "Si", "Si", "Si", "Si", "Si", "Ge", "Si", "Si", "Si", "Ge", "Ge", "Ge", "Si"], "positions_A": [[0.014, 0.011, 0.681], [2.0, 7.955, 2.008], [2.02, 1.988, 3.32], [-0.002, 1.979, 4.647], [0.003, 7.932, 6.074], [1.994, 0.026, 7.422], [1.995, 1.988, 8.747], [0.01, 1.988, 10.078], [0.034, 3.966, 0.643], [1.994, 3.973, 1.996], [1.994, 5.964, 3.334], [0.031, 5.971, 4.677], [0.025, 3.995, 6.043], [2.019, 3.951, 7.398], [2.0, 5.964, 8.754], [7.934, 5.966, 10.106], [3.961, 0.002, 0.652], [5.95, 0.021, 1.973], [5.93, 1.968, 3.323], [3.975, 2.007, 4.674], [3.973, 0.007, 6.052], [5.959, 7.949, 7.441], [5.96, 1.968, 8.773], [3.968, 1.982, 10.092], [3.94, 3.974, 0.623], [5.956, 3.954, 1.96], [5.957, 5.986, 3.356], [3.943, 5.946, 4.701], [3.953, 3.97, 6.023], [5.933, 3.981, 7.418], [5.956, 5.986, 8.782], [3.997, 5.972, 10.121], [0.003, 0.008, 11.422], [1.986, 7.948, 12.754], [2.006, 1.983, 14.064], [0.019, 1.979, 15.451], [0.024, 3.97, 11.405], [1.988, 3.981, 12.756], [1.982, 5.97, 14.097], [0.037, 5.971, 15.48], [3.975, 0.004, 11.437], [5.968, 0.027, 12.75], [5.949, 1.962, 14.113], [3.961, 1.978, 15.409], [3.955, 3.973, 11.411], [5.967, 3.948, 12.751], [5.973, 5.991, 14.13], [3.943, 5.973, 15.44], [0.015, -0.018, 16.825], [1.96, 7.956, 18.181], [1.97, 1.983, 19.507], [-0.001, 1.979, 20.864], [0.006, 7.947, 22.205], [1.96, 0.025, 23.549], [1.97, 1.983, 24.876], [0.039, 1.981, 26.316], [0.037, 3.993, 16.797], [1.96, 3.971, 18.178], [1.977, 5.968, 19.495], [0.038, 5.97, 20.874], [0.027, 3.977, 22.178], [1.96, 3.951, 23.547], [1.998, 5.969, 24.898], [7.931, 5.973, 26.321], [3.961, 7.96, 16.811], [5.992, 0.019, 18.147], [5.982, 1.962, 19.51], [3.976, 1.978, 20.798], [3.967, 0.004, 22.196], [5.989, 7.922, 23.546], [5.982, 1.961, 24.903], [3.938, 1.98, 26.252], [3.939, 3.967, 16.78], [5.993, 3.954, 18.144], [5.975, 5.989, 19.527], [3.939, 5.97, 20.826], [3.946, 3.969, 22.167], [5.99, 4.008, 23.545], [5.954, 5.99, 24.926], [3.994, 5.973, 26.258], [0.006, 0.004, 27.701], [1.966, 7.942, 29.035], [1.984, 1.983, 30.342], [0.016, 1.979, 31.698], [0.028, 3.975, 27.673], [1.965, 3.988, 29.034], [1.976, 5.97, 30.371], [0.033, 5.974, 31.741], [3.969, 7.928, 27.668], [5.985, 0.028, 29.02], [5.966, 1.962, 30.391], [3.958, 1.981, 31.686], [3.947, 4.002, 27.64], [5.987, 3.948, 29.019], [5.975, 5.992, 30.391], [3.943, 5.972, 31.708]]}, "run_times": ["r²SCAN+rVV10 relaxation of a strained layer in VASP, 2 runs (32 atoms): 873 to 1,045 s each on 16 vCPUs (AMD EPYC).", "r²SCAN and HSE06 levels of a strained layer in VASP, 2 runs (32 atoms): 1,008 to 1,831 s each on 16 vCPUs (AMD EPYC).", "r²SCAN levels of a strained layer, without and with spin–orbit coupling, in VASP, 2 runs (32 atoms): 470 to 492 s each on 16 vCPUs (AMD EPYC).", "r²SCAN relaxation of the superlattice in VASP (96 atoms): 824 s on 60 vCPUs (AMD EPYC)."]}